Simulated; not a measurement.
{"formula": "CoIr", "space_group": "C2/m", "property": "plasma frequency and Fermi velocity", "method": {"name": "r²SCAN", "program": "The DFT code and BoltzTraP2 26.3.1", "known_error": "In our tests on 28 metals, its plasma frequencies missed the measured ones by 13% in the median and were mostly too high, most of all in the magnets Fe and FeSn, at 1.7 and 2.6 times the measured."}, "notes": ["BoltzTraP2 interpolated the bands from 1014 irreducible k-points. The sums over the Fermi surface are at 300 K, without spin–orbit coupling. The plasma frequency is Drude's, unscreened. All electrons are taken to have one mean free path λ, which isn't calculated. Correlations that make electrons heavier are left out.", "These are the figures of the magnetic order that is given, and can change much with that order.", "The remaining notes are on the crystal's structure and ground state.", "r²SCAN puts the magnetic metals Cr, Fe and Co too low in energy beside many of their compounds, so one that has been made can seem unstable, most of all where that element is among its competing phases.", "r²SCAN can give a metal moments that are too large, or that the real one lacks, and can choose the wrong order."], "values": {"plasma_frequency_eV": 5.34, "rms_fermi_velocity_1e5_m_per_s": 3.92, "resistivity_times_mean_free_path_1e-16_ohm_m2": 7.42, "lowest_plasma_frequency_eV": 4.48, "highest_plasma_frequency_eV": 5.74, "resistivity_times_mean_free_path_along_best_axis_1e-16_ohm_m2": 5.96, "resistivity_times_mean_free_path_along_worst_axis_1e-16_ohm_m2": 10.4, "spin_polarisation_of_current_percent": 0}, "structure": {"cell": {"a": 9.545, "b": 2.675, "c": 4.535, "beta": 117.83}, "sites": [["Co", "4i", 0.1287, 0, 0.2965], ["Ir", "4i", 0.3765, 0, 0.2068]], "relaxed_in": "r²SCAN", "starting_structure": "a calculated one from the Alexandria database"}, "ground_state": {"method": "r²SCAN", "program": "dft", "energy_above_hull_meV_per_atom": 11, "magnetic_order": "ferromagnetic"}, "notes_on_the_results": {"notes": ["The plasma frequency is 5.74 eV at 9° from the normal to the bc plane, 5.70 along b and 4.48 at 9° from c, with a root mean square of 5.34.", "The resistivity times λ is 5.96 × 10⁻¹⁶ Ω m² at 9° from the normal to the bc plane, 7.14 along b and 10.4 at 9° from c, with a harmonic mean of 7.42.", "The mean plasma frequency is 3.77 eV for the majority spin and 3.78 eV for the minority spin, which add in squares. In these sums the two spins have 0.36 and 0.55 states per eV and atom, with root-mean-square velocities of 4.38 and 3.58 × 10⁵ m/s. With one relaxation time, the current's spin polarisation is 0%."]}, "run_times": {"this_property": ["r²SCAN single point with band energies, 4 runs (4 atoms, 5,120 k-points, spin-polarised): from 21 s (bands at 320 k-points) to 29 s (bands at 507 k-points) on 16 vCPUs (AMD EPYC), summing to 1.7 min.", "BoltzTraP2, band interpolation and Boltzmann transport, 2 runs (4 atoms, 15 bands): 17 s (414 irreducible k-points) and 19 s (1,014 irreducible k-points) on 4 vCPUs (Intel Xeon).", "Together these used 30 vCPU-minutes."]}}